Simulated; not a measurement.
{"formula": "Tb", "space_group": "R-3m", "property": "electric field gradients and quadrupole couplings", "method": {"name": "r²SCAN", "program": "our DFT code", "known_error": "In our tests on 74 crystals, none a known magnet or with a U, 83 quadrupole couplings lay typically 10% from the measured ones, but small ones can be far off, and in four salts with nearly degenerate d orbitals Fe's Mössbauer splittings were mostly 1.6 to 3 times too large."}, "notes": ["In our tests on five metals of lanthanides with 4f in the core, each relaxed in both codes, our DFT code's and VASP's gradients at atoms other than the lanthanide and Pt differed by up to a quarter, and small ones and their asymmetries by more.", "The remaining notes are on the crystal's structure and ground state.", "Tb is calculated as trivalent, with its 4f electrons held in the core, so their moment and levels are left out. Its PAW file is pslibrary's, regenerated with an added f projector that was set by agreement with VASP.", "r²SCAN can give a metal moments that are too large, or that the real one lacks, and can choose the wrong order."], "caution": "Some of these results are doubtful; see the notes after them.", "values": {"sites": null}, "structure": {"cell": {"a": 3.61, "c": 25.948}, "sites": [["Tb", "3a", 0, 0, 0], ["Tb", "6c", 0, 0, 0.2224]], "relaxed_in": "r²SCAN", "starting_structure": "a calculated one from the Materials Project"}, "ground_state": {"method": "r²SCAN", "program": "our DFT code", "energy_above_hull_meV_per_atom": 0, "magnetic_order_without_4f_moments": "antiferromagnetic"}, "notes_on_the_results": {"notes": ["The run for the nuclei lost most of the crystal's weak moments, so its values aren't those of the magnetic state.", "The gradients are for atoms at rest. Vzz is the tensor's principal value of largest size, in 10²¹ V/m², and η its asymmetry. A site's number counts its element's sites in the structure's order.", "At Tb1, Vzz = +3.35 along c and η = 0.", "At Tb2, Vzz = +3.17 along c and η = 0.", "Nothing at Tb counts as a value, since the 4f electrons are frozen as a round shell, which leaves out their own gradient."]}, "run_times": {"this_property": ["Our DFT code, r²SCAN single point with electric field gradients, 2 runs (3 atoms, spin-polarised): 68 s (5,488 k-points) and 2.6 min (12,250 k-points) on 16 vCPUs (AMD EPYC)."]}}